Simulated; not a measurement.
{"step": "TiHF3* → TiF3* + H*", "face": "γ-TiAl(110)", "about": "Part of a network of reactions for the thermal atomic layer deposition of TiAl on itself. The slab was cut from the crystal at rev-vdW-DF2's lattice (a = 2.808, c = 4.064 Å), and is 8.4 Å thick, with its lowest 57% of atoms held and Al outermost. Its indices are those of the usual four-atom cell, whose a is √2 times that one. In rev-vdW-DF2 it had the lowest surface energy, by only 1 to 3%, of 8 endings of 5 low-index faces that aren't polar, each in its smallest cell, at chemical potentials midway between those of the film's equilibria with its two neighbouring solids. In rev-vdW-DF2's tests of this slab with Cl, CO and an adatom, a finer k-mesh than the energies' moved an energy of adsorption by up to 0.02 eV (1.3%), a wider cell (where the site was the same) by 0.02 eV (1.4%), and more held layers by 0.09 eV (6.0%), where the percentages are of those energies' mean size. The film is taken to be this form of the crystal, though it may grow in another, or be amorphous. The clean slab has no moment in rev-vdW-DF2, but r²SCAN+rVV10 has a magnetic state that is 5 meV an atom lower, which isn't used.", "method": "Plane-wave PAW DFT in our DFT code. rev-vdW-DF2 made the structures and vibrations, from starts that learned potentials proposed, and r²SCAN+rVV10, optB88-vdW and RPBE are single points on those structures. optB88-vdW is close kin to rev-vdW-DF2, so their agreement shows little, and RPBE has no dispersion, so it binds large fragments too weakly. A star marks what is adsorbed. Each fragment is alone in its cell on a clean face, where a film that grows is crowded and rough. Energies are electronic, with no zero-point energy unless they say so. The slab is Al48Ti36, with its lowest 48 atoms held, in a cell of 1.37 nm² by 25 Å, with a dipole correction. Its k-mesh is 2×2 shifted for structures and 3×3 for energies, which are extrapolated from a Gaussian smearing of 0.2 eV. Each energy had a search for lower electronic states. rev-vdW-DF2's also tested for a magnet, and the other methods have spin only where it found one. Wavenumbers are with the slab held still, so by the reduced mass the stretch of a bond to one of its atoms is too low, by up to about half where that atom is much the lighter. Reactants and products are each at their lowest found, and apart, from runs that aren't among those timed here. Atoms count as bonded within 1.22 times the sum of their covalent radii plus 0.1 Å, and hollows of different stacking aren't told apart.", "search": "The learned potential PET-MAD began 18 scans and 40 guesses with the bonds half made, and refined the lowest, which it also tried at 24 other places. Another learned potential climbed from 32 copies of the lowest tops. DFT tried 3 of the lowest paths, and a lower one may exist. Moves between sites and conformers are taken to be faster than the step. One calculator jumped between all these structures, which is the likely cause of any warning on its trajectory's energy.", "known_errors": ["Against 15 barriers of small molecules on Ru, Rh, Ir and NiAl, derived from measurements (three are those of functionals that match molecular beams, one of them RPBE), the mean absolute error was 0.41 eV (46% of the mean size) in rev-vdW-DF2, 0.50 (55%) in r²SCAN+rVV10, 0.35 (39%) in optB88-vdW and 0.16 (18%) in RPBE. On average rev-vdW-DF2 put the 7 from the gas 0.56 eV (77%) too low, the 5 splittings on the surface 0.29 eV (31%) too low and the 3 recombinations 0.28 eV (22%) too high. In rev-vdW-DF2, 29 differences between them of over 0.2 eV (0.87 on average) were 58% off, and 86% had the right sign. So rev-vdW-DF2 missed our pass mark (0.2 eV and 25%, with differences under 50% off and 85% right in sign). RPBE met it. Trends between faces are barely tested. No measured case had a halogen, a precursor or a large ligand, or was on Mo or a silicide.", "In all 26 whole reactions that were checked against tabulated enthalpies (of metal halides, carbonyls and RuO₄), all four methods put the way from the gaseous precursor to the film too far uphill, by a mean 1.6 to 1.9 eV a molecule (47% to 57% of the mean size). Their spread doesn't show this error, and how it's shared among the steps is unknown.", "A random 162 steps were searched again on PET-MAD alone, about three times as hard and from another seed. In rev-vdW-DF2 its top was over 0.1 eV lower (about 14% of a typical barrier) in 24, and that much higher in 11. Only 10 of the lower ones were converged saddles that lead to the products, and those were at most 0.5 eV lower.", "As a test of the program alone, VASP made r²SCAN+rVV10 single points on the same structures for 1099 steps of smaller fragments without spin. Its barriers differed from our DFT code's by a mean 0.004 eV (0.6% of their mean size), and by at most 0.03."], "outcome": "The top is a saddle that was converged on DFT's forces, with a negative curvature along its mode. DFT relaxations from its two sides gave the structures before and after it. Those could stop at 0.05 eV/Å, so either may be a shelf and no true minimum. The saddle's mode hardly changes the reacting Ti–H distance, so it's mainly another motion, such as a turn, a slide or an approach to the slab.", "top_above_the_reactants_eV": {"rev-vdW-DF2": 0.49, "r²SCAN+rVV10": 0.58, "optB88-vdW": 0.57, "RPBE": 0.49, "range": "0.09 eV, 17% of their mean size (0.09 eV without RPBE)"}, "reaction_energy_eV": {"rev-vdW-DF2": 0.08, "r²SCAN+rVV10": 0.12, "optB88-vdW": 0.13, "RPBE": 0.1, "range": "0.05 eV, 47% of their mean size (0.05 eV without RPBE)", "signs": "agree"}, "rates": {"about": "By transition-state theory, at kT/h over the highest in free energy of the top and the two sides, with no tunnelling, diffusion or count of equivalent paths. Where two fragments meet, a constant is per site, and is to be multiplied by both coverages. The adsorbate's atoms vibrate harmonically on a rigid slab, with imaginary modes and those under 50 cm⁻¹ raised to that, which understates the entropy of what is loosely bound.", "°C": [200, 300, 400], "forward": {"rev-vdW-DF2_zero_point_change_to_the_top_eV": -0.02, "rev-vdW-DF2_prefactor_over_the_top_at_300_°C_per_s": "1.6e+13", "log10_rate_constant_per_s": {"rev-vdW-DF2": [8.2, 9.1, 9.8], "r²SCAN+rVV10": [7.3, 8.4, 9.1], "optB88-vdW": [7.4, 8.5, 9.2], "RPBE": [8.2, 9.1, 9.8], "range": [0.9, 0.7, 0.7], "range_without_RPBE": [0.9, 0.7, 0.7]}}, "backward": {"rev-vdW-DF2_zero_point_change_to_the_top_eV": 0.0, "rev-vdW-DF2_prefactor_over_the_top_at_300_°C_per_s": "8.1e+12", "log10_rate_constant_per_s": {"rev-vdW-DF2": [8.6, 9.3, 9.9], "r²SCAN+rVV10": [8.1, 8.9, 9.5], "optB88-vdW": [8.2, 9.1, 9.6], "RPBE": [8.8, 9.5, 10.0], "range": [0.7, 0.6, 0.5], "range_without_RPBE": [0.5, 0.4, 0.4]}}}, "in_rev-vdW-DF2": {"apart": {"TiHF3*": "Ti to 4 Al and 1 Ti; F to 1 Al (×3); H to 1 Al", "TiF3*": "Ti to 4 Al and 1 Ti; F to 1 Al (×3)", "H*": "H to 1 Al and 2 Ti"}, "along_the_path": {"before": {"eV_against_the_top_on_the_structures_mesh": -0.23, "parting_Ti1–H5_Å": 2.03, "bonded": "Ti to 4 Al and 1 Ti; F to 1 Al (×3); H to 1 Al and 2 Ti"}, "top": {"eV_against_the_top_on_the_structures_mesh": 0.0, "parting_Ti1–H5_Å": 2.35, "bonded": "Ti to 4 Al and 1 Ti; F to 1 Al (×2); H to 1 Al and 2 Ti"}, "after": {"eV_against_the_top_on_the_structures_mesh": -0.04, "parting_Ti1–H5_Å": 2.5, "bonded": "Ti to 4 Al and 1 Ti; F to 1 Al (×2); H to 1 Al and 2 Ti"}}, "at_the_top": {"bonds_to_the_slab_Å": {"Ti1–Ti(s)": [2.68], "Ti1–Al(s)": [2.76, 2.83, 3.09, 3.2], "F2–Al(s)": [1.9], "F4–Al(s)": [1.94], "H5–Ti(s)": [1.84, 1.91], "H5–Al(s)": [1.88]}, "own_bonds_Å": {"Ti1–F2": 1.96, "Ti1–F3": 1.83, "Ti1–F4": 1.94}, "bader_charge_e": -1.82, "bader_charges_e": {"Ti1": 1.39, "F2": -0.84, "F3": -0.7, "F4": -0.84, "H5": -0.82}, "work_function_eV": {"clean": 4.29, "with_it": 4.4}, "d_band_centre_of_the_bonded_atoms_when_clean_eV": 1.13, "largest_move_of_a_slab_atom_Å": 0.2, "wavenumbers_cm-1": "65i 91 117 121 144 180 202 261 300 443 485 608 637 1081 1322", "structure_Å": "Ti1 0.00 0.00 1.50; F2 -1.54 -1.12 1.93; F3 -0.68 1.53 2.24; F4 1.64 -0.92 1.95; H5 -0.21 1.76 -0.05; Ti(s) 0.01 0.31 -1.17; Al(s) 2.22 -1.08 0.11; Al(s) -2.10 -1.15 0.12; Al(s) 2.23 1.72 -0.04; Al(s) -2.09 1.76 0.06; Ti(s) 0.06 3.11 -1.36"}}, "doubts": ["Some of these results are doubtful; see the notes after them."], "notes_on_the_results": {"doubts": ["TiF3* has a moment, but r²SCAN+rVV10 would make the whole slab a magnet. So that method ran without spin, and its energy includes rev-vdW-DF2's change with spin, of -0.01 eV.", "TiF3* has a moment in RPBE that differs from rev-vdW-DF2's by over 2 μB, so that energy may include the slab's own magnetism."]}, "run_times": ["a search for a fragment's poses with the learned potential PET-MAD (89 atoms): 534 s on 16 vCPUs (Intel Xeon).", "a search for a step's saddles with the learned potential PET-MAD (89 atoms): 517 s on 16 vCPUs (AMD EPYC).", "rev-vdW-DF2 search for a saddle and its ends in our DFT code, with the learned potential PET-MAD choosing the steps, 2 runs (89 atoms): 386 to 547 s each on 16 vCPUs (AMD EPYC).", "rev-vdW-DF2 relaxation of a slab in our DFT code (84 atoms): 24 s on 16 vCPUs (AMD EPYC).", "rev-vdW-DF2 single point on a slab in our DFT code, with a search for lower electronic states, 3 runs (84 to 89 atoms): 22 to 260 s each on 16 vCPUs (AMD EPYC).", "r²SCAN+rVV10 single point on a slab in our DFT code, with a search for lower electronic states, 2 runs (84 to 89 atoms): 85 to 130 s each on 16 vCPUs (AMD EPYC).", "optB88-vdW single point on a slab in our DFT code, with a search for lower electronic states, 2 runs (84 to 89 atoms): 35 to 52 s each on 16 vCPUs (AMD EPYC).", "RPBE single point on a slab in our DFT code, with a search for lower electronic states, 2 runs (84 to 89 atoms): 26 to 59 s each on 16 vCPUs (AMD EPYC, Intel Xeon).", "searches for saddles and their ends with a learned potential, and not DFT (89 atoms): 33 s on one shared H100.", "rev-vdW-DF2 force constants of an adsorbate by finite differences in our DFT code (89 atoms): 426 s on 16 vCPUs (AMD EPYC)."]}